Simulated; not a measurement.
{"material": "amorphous SiO₂/largely crystalline HfO₂ with an oxide layer of 75% Rb and 25% Mg", "family": "dipole layers between amorphous silica and largely crystalline hafnia", "design": {"dopant": "Rb", "codopant": "Mg", "share": 25}, "added_cations_1e14_per_cm2": {"Mg": 1.81, "Rb": 5.44}, "method": "Learned potentials made this structure. NEP89 quenched the two films, and PET-MAD relaxed them, and then, with every mass set to 25 u, melted the middle of the stack at 5000 K, held it at 3200 K for 4.5 ps, cooled it to 1400 K in 9 ps and then to 100 K, and relaxed it. r²SCAN at 500 eV (PAW, Γ point, dipole correction) then relaxed it for up to 12 steps, towards 0.12 eV/Å. Atoms tagged 0 stayed where the potentials put them, and those tagged 2 moved as one body. The undoped stacks' and crystalline oxides' values were calculated beforehand in the DFT code, with the same PAW files. A threshold shift is the vacuum step of a blank, which is the same stack with a layer of HfO₂, less this stack's.", "check_against_measurements": "This method missed its check: for six elements, differences between mean shifts were 0.32 V off, where 0.25 was allowed and predicting no change gives 0.44. That supports a large change's direction, and not its size. The other quantities are unchecked. No measured shift was compared for Rb.", "limits": "There is no silicon channel, gate metal or fixed charge, and the layer was put at the interface by hand. The potentials have no explicit long-range electrostatics. PET-MAD's energies favour large dipoles more than r²SCAN's do, so it probably exaggerates differences between layers. The slab's free faces can set its gap. The melt's height is fixed by an assumed volume for each oxide, which the added thickness mostly repeats.", "note": "This is one small glass. Its step scatters from glass to glass by 0.6 to 1.2 V, depending on the layer, so only the mean of many is a prediction. A state's shares are as the DFT code divides it among the atoms, and another division would give other shares.", "zero_of_the_shifts": "The blank only adds HfO₂ to HfO₂, which should shift nothing, yet its vacuum step lies 0.26 ± 0.05 V from that of the stack with no layer, for an unknown cause. So the zero of these shifts is unsure by about that much, and those from the blank were mostly more negative than the measured ones.", "threshold_shift_of_all_cells_V": {"mean": -1.719, "standard_error": 0.12, "cells": 122, "mean_from_the_stack_with_no_layer": -1.463}, "r2SCAN": {"vacuum_step_hafnia_less_silica_eV": -1.072, "slab_gap_eV": 3.963, "highest_filled_state_shares": {"O": 0.91, "Si": 0.01, "Hf": 0.07, "Rb": 0.01, "Mg": 0.0}, "lowest_empty_state_shares": {"O": 0.4, "Si": 0.0, "Hf": 0.6, "Rb": 0.0, "Mg": 0.0}, "threshold_shift_V": 0.018, "largest_force_left_eV_per_angstrom": 0.431, "dopants": {"Mg": {"effective_coordination_number": 3.48, "oxygen_bond_angstrom": 1.934, "share_of_its_oxygens_on_Si": 0.57, "share_of_its_oxygens_on_Hf": 0.43}, "Rb": {"effective_coordination_number": 4.69, "oxygen_bond_angstrom": 2.896, "share_of_its_oxygens_on_Si": 0.62, "share_of_its_oxygens_on_Hf": 0.46}}, "Si_O_Si_bridges": 44, "oxygens_on_one_Si": 8, "O_O_bonds": 0}, "structure_from_the_learned_potentials": {"cell_angstrom": [10.5, 10.5, 29.0], "elements": "O Si O O O Si Si Si Si O O Si O O Si O O Si O O O Si O O O O O Si Si Si O O O O O Si O Si O Si O O O Si Si O O O Si Si O O Si O Si O O O O O O Si O O Si O O O O O O Si Hf O O Hf O Hf O Hf O O Hf O Hf O O O O O Hf Hf Hf O O Hf O O O Hf O Hf O Hf O O O O Hf Hf Hf Hf O Hf O O O Hf O O O O O Hf O Hf O O O O Hf O O O O Hf O O O O O Hf O O Rb Rb O Mg O Rb Rb O O Rb Mg Rb O", "tags": "0001011010000111101011011110001101000101110000011001111010000110010101112222112111222211111122212211222211112211122221122121221111122111212222111111111111111", "positions_angstrom": [[9.705, 2.914, 5.216], [5.353, 4.503, 6.626], [2.316, 9.972, 5.74], [6.229, 3.433, 10.453], [0.91, 6.389, 7.556], [9.059, 5.798, 11.96], [6.538, 9.381, 10.979], [0.956, 6.766, 5.957], [1.466, 6.752, 12.992], [6.154, 0.969, 7.822], [7.594, 1.298, 5.654], [10.492, 2.656, 8.366], [0.578, 3.699, 7.27], [7.507, 8.48, 10.029], [4.889, 2.557, 10.924], [9.315, 4.139, 12.099], [1.71, 9.99, 10.27], [9.18, 1.547, 5.992], [5.481, 10.056, 9.947], [6.654, 5.392, 6.247], [1.259, 3.272, 11.584], [1.135, 8.596, 10.932], [1.204, 1.643, 8.744], [5.889, 5.251, 16.526], [10.414, 6.489, 12.518], [5.12, 1.589, 12.119], [7.796, 6.136, 12.85], [7.882, 5.614, 7.253], [3.874, 9.891, 6.277], [2.011, 6.292, 8.742], [1.592, 6.826, 14.534], [6.365, 6.105, 9.991], [5.508, 2.968, 6.109], [2.323, 5.59, 12.216], [10.183, 0.298, 5.643], [0.75, 9.684, 6.206], [4.953, 0.424, 5.574], [7.713, 6.99, 9.563], [9.308, 1.839, 7.591], [2.374, 4.403, 11.136], [10.17, 9.174, 11.543], [3.811, 3.748, 11.233], [0.666, 5.363, 5.134], [6.073, 1.426, 6.256], [3.725, 6.947, 6.439], [9.153, 5.271, 6.408], [5.13, 4.514, 8.248], [2.116, 4.93, 9.6], [10.169, 3.006, 11.314], [10.303, 4.247, 5.949], [4.221, 5.457, 5.982], [9.897, 3.233, 9.741], [0.782, 0.142, 9.1], [9.731, 0.214, 9.6], [6.31, 4.587, 9.355], [3.804, 10.355, 7.841], [9.826, 1.476, 11.854], [2.442, 7.147, 5.503], [4.506, 8.368, 6.202], [0.769, 9.697, 7.839], [0.193, 8.203, 5.74], [9.323, 0.037, 11.142], [3.284, 5.134, 16.308], [7.91, 7.113, 7.903], [4.909, 0.551, 8.791], [1.385, 7.41, 9.849], [7.689, 4.542, 8.474], [4.309, 1.834, 9.556], [3.37, 6.848, 8.036], [1.93, 8.191, 12.281], [8.927, 6.271, 10.386], [4.687, 4.808, 15.455], [0.975, 6.619, 23.428], [0.967, 2.616, 21.86], [0.975, 5.142, 22.044], [4.473, 1.365, 23.44], [9.707, 1.286, 20.099], [2.631, 10.432, 18.072], [2.725, 5.468, 23.86], [0.989, 2.398, 19.728], [6.512, 6.702, 19.291], [5.897, 8.577, 12.193], [6.222, 4.028, 22.334], [6.225, 0.216, 23.866], [0.971, 1.362, 23.439], [7.971, 10.395, 22.045], [4.152, 6.073, 18.989], [2.704, 3.749, 20.161], [2.717, 8.699, 20.079], [4.496, 3.569, 18.208], [6.05, 4.936, 18.47], [4.447, 2.282, 19.77], [7.974, 6.618, 23.43], [4.47, 7.865, 21.852], [0.973, 10.397, 22.038], [9.926, 5.003, 18.306], [2.722, 2.658, 23.814], [7.968, 2.618, 21.854], [0.828, 1.064, 18.102], [9.7, 10.493, 18.592], [6.226, 7.908, 23.808], [7.972, 1.366, 23.438], [4.474, 10.393, 22.051], [2.723, 4.026, 22.338], [9.797, 3.792, 20.17], [4.544, 9.027, 18.083], [4.418, 1.028, 18.163], [1.352, 6.178, 18.661], [6.223, 9.28, 22.336], [9.722, 9.282, 22.324], [6.283, 10.492, 18.091], [2.786, 4.798, 18.229], [8.035, 9.146, 18.116], [4.474, 6.612, 23.435], [2.717, 7.911, 23.805], [9.716, 2.662, 23.816], [7.969, 7.868, 21.845], [0.867, 7.813, 19.648], [1.032, 3.67, 18.08], [9.724, 5.473, 23.858], [4.472, 5.142, 22.045], [7.947, 4.1, 18.338], [9.724, 7.913, 23.795], [4.613, 7.879, 19.671], [4.47, 2.614, 21.855], [2.722, 9.279, 22.33], [4.73, 3.212, 15.192], [6.175, 3.789, 20.233], [9.494, 6.705, 19.359], [6.231, 9.09, 20.217], [7.962, 7.951, 19.73], [9.724, 0.218, 23.856], [6.223, 5.466, 23.858], [9.741, 9.118, 20.204], [2.656, 1.168, 19.864], [7.99, 2.519, 19.697], [2.718, 0.216, 23.859], [6.056, 0.42, 16.25], [7.973, 5.145, 22.042], [0.975, 7.867, 21.841], [6.22, 2.659, 23.809], [9.721, 4.03, 22.339], [6.293, 1.314, 19.759], [0.838, 9.051, 18.091], [6.956, 1.024, 13.859], [7.826, 4.208, 14.968], [8.166, 1.215, 18.059], [4.46, 1.595, 16.232], [2.866, 0.367, 16.208], [3.823, 8.062, 15.515], [1.18, 4.037, 14.978], [7.747, 10.442, 11.489], [4.952, 5.771, 14.171], [2.839, 0.496, 12.96], [5.969, 6.71, 12.819], [9.741, 7.789, 15.536], [9.712, 5.333, 16.477]]}, "structure_after_r2SCAN": {"cell_angstrom": [10.5, 10.5, 29.0], "elements": "O Si O O O Si Si Si Si O O Si O O Si O O Si O O O Si O O O O O Si Si Si O O O O O Si O Si O Si O O O Si Si O O O Si Si O O Si O Si O O O O O O Si O O Si O O O O O O Si Hf O O Hf O Hf O Hf O O Hf O Hf O O O O O Hf Hf Hf O O Hf O O O Hf O Hf O Hf O O O O Hf Hf Hf Hf O Hf O O O Hf O O O O O Hf O Hf O O O O Hf O O O O Hf O O O O O Hf O O Rb Rb O Mg O Rb Rb O O Rb Mg Rb O", "tags": "0001011010000111101011011110001101000101110000011001111010000110010101112222112111222211111122212211222211112211122221122121221111122111212222111111111111111", "positions_angstrom": [[9.705, 2.914, 5.216], [5.353, 4.503, 6.626], [2.316, 9.972, 5.74], [6.232, 3.417, 10.434], [0.91, 6.389, 7.556], [9.172, 5.827, 11.986], [6.617, 9.452, 10.972], [0.956, 6.766, 5.957], [1.613, 6.798, 12.955], [6.154, 0.969, 7.822], [7.594, 1.298, 5.654], [10.492, 2.656, 8.366], [0.578, 3.699, 7.27], [7.549, 8.501, 10.042], [4.864, 2.57, 10.888], [9.332, 4.162, 12.083], [1.755, 10.002, 10.236], [9.18, 1.547, 5.992], [5.53, 10.096, 9.95], [6.654, 5.392, 6.247], [1.3, 3.364, 11.598], [1.182, 8.625, 10.908], [1.204, 1.643, 8.744], [6.916, 5.879, 16.723], [10.579, 6.471, 12.464], [5.101, 1.65, 12.121], [8.006, 6.234, 12.958], [7.882, 5.614, 7.253], [3.874, 9.891, 6.277], [2.011, 6.292, 8.742], [1.786, 6.956, 14.491], [6.396, 6.117, 9.979], [5.508, 2.968, 6.109], [2.501, 5.638, 12.218], [10.183, 0.298, 5.643], [0.75, 9.684, 6.206], [4.953, 0.424, 5.574], [7.742, 7.004, 9.571], [9.308, 1.839, 7.591], [2.426, 4.457, 11.132], [10.228, 9.212, 11.562], [3.855, 3.8, 11.172], [0.666, 5.363, 5.134], [6.073, 1.426, 6.256], [3.725, 6.947, 6.439], [9.153, 5.271, 6.408], [5.13, 4.514, 8.248], [2.114, 4.943, 9.601], [10.234, 3.052, 11.312], [10.303, 4.247, 5.949], [4.221, 5.457, 5.982], [9.932, 3.263, 9.74], [0.804, 0.144, 9.096], [9.757, 0.219, 9.605], [6.317, 4.598, 9.358], [3.804, 10.355, 7.841], [9.884, 1.528, 11.844], [2.442, 7.147, 5.503], [4.506, 8.368, 6.202], [0.769, 9.697, 7.839], [0.193, 8.203, 5.74], [9.388, 0.078, 11.157], [4.244, 5.579, 16.665], [7.91, 7.113, 7.903], [4.909, 0.551, 8.791], [1.394, 7.423, 9.834], [7.689, 4.542, 8.474], [4.293, 1.836, 9.531], [3.37, 6.848, 8.036], [2.033, 8.225, 12.213], [8.958, 6.301, 10.417], [5.627, 5.398, 15.76], [2.126, 7.303, 23.652], [2.118, 3.3, 22.084], [2.126, 5.826, 22.268], [5.624, 2.049, 23.665], [10.84, 1.967, 20.285], [3.815, 11.088, 18.29], [3.876, 6.152, 24.085], [2.128, 3.046, 19.968], [7.663, 7.478, 19.372], [5.956, 8.738, 12.228], [7.374, 4.712, 22.558], [7.376, 0.9, 24.091], [2.122, 2.046, 23.664], [9.122, 11.079, 22.27], [5.286, 6.792, 19.234], [3.837, 4.418, 20.436], [3.872, 9.415, 20.291], [5.628, 4.284, 18.515], [7.151, 5.66, 18.701], [5.629, 2.945, 19.987], [9.125, 7.302, 23.655], [5.621, 8.549, 22.077], [2.124, 11.081, 22.263], [11.066, 5.703, 18.571], [3.873, 3.342, 24.039], [9.119, 3.302, 22.079], [1.998, 1.746, 18.315], [10.86, 11.194, 18.76], [7.377, 8.592, 24.032], [9.124, 2.05, 23.663], [5.625, 11.077, 22.276], [3.874, 4.71, 22.563], [10.921, 4.478, 20.402], [5.696, 9.743, 18.263], [5.58, 1.762, 18.29], [2.483, 6.895, 18.869], [7.374, 9.964, 22.56], [10.873, 9.966, 22.549], [7.462, 11.253, 18.164], [3.89, 5.458, 18.615], [9.157, 9.879, 18.31], [5.625, 7.296, 23.66], [3.868, 8.595, 24.03], [10.867, 3.346, 24.041], [9.12, 8.552, 22.07], [1.997, 8.525, 19.873], [2.15, 4.344, 18.384], [10.875, 6.157, 24.082], [5.624, 5.826, 22.269], [9.045, 4.809, 18.584], [10.875, 8.597, 24.02], [5.773, 8.617, 19.865], [5.621, 3.298, 22.08], [3.873, 9.963, 22.555], [5.812, 3.829, 15.397], [7.324, 4.486, 20.458], [10.626, 7.441, 19.577], [7.378, 9.795, 20.456], [9.097, 8.697, 19.943], [10.876, 0.902, 24.08], [7.374, 6.15, 24.083], [10.885, 9.844, 20.403], [3.84, 1.855, 20.056], [9.14, 3.229, 19.911], [3.87, 0.9, 24.084], [7.307, 1.242, 16.332], [9.124, 5.829, 22.267], [2.126, 8.551, 22.066], [7.371, 3.343, 24.034], [10.872, 4.714, 22.564], [7.464, 1.996, 19.907], [2.023, 9.73, 18.312], [7.303, 2.289, 13.32], [8.9, 3.969, 15.941], [9.354, 1.981, 18.206], [5.535, 2.137, 16.315], [3.974, 0.9, 16.395], [3.496, 8.19, 16.123], [2.282, 4.307, 15.302], [7.807, 10.52, 11.487], [5.426, 6.437, 14.55], [3.843, -0.3, 13.295], [6.283, 7.026, 13.014], [9.537, 7.794, 15.223], [10.761, 5.846, 16.74]]}, "run_times": ["melt and quench of 2 cells with the learned potential PET-MAD, 64 runs (157 atoms): 2,213 to 6,063 s each on 4 vCPUs (AMD EPYC, Intel Xeon).", "r²SCAN relaxation, 122 runs (157 atoms): 121 to 1,077 s each on 16 vCPUs (AMD EPYC, Intel Xeon).", "HSE06 single point, 4 runs (157 atoms): 434 to 821 s each on 16 vCPUs (AMD EPYC, Intel Xeon)."]}